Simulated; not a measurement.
{"formula": "Bi2O2(TeO3)", "space_group": "Aem2", "property": "point defect", "of": {"defect": "Fe on Te's site"}, "method": {"name": "HSE06 supercell at one k-point, with the atoms held where r²SCAN+rVV10 left them after a search in PBEsol, and corrected for its size", "program": "VASP 6.6.1, with our DFT code for the band gap and the permittivities, and pydefect 0.10.1 for the correction", "known_error": "Twelve levels of V to Ni in five semiconductors, none an oxide or halide, lay 0.2 eV too near the valence band on average and up to 0.75."}, "notes": ["Charges from +2 to −4 were calculated, in a supercell of 96 atoms whose images lie 11.5 Å apart. There, at one mean-value k-point, away from Γ, VASP relaxed 34 defect structures with PBEsol, and then, with r²SCAN+rVV10, the best at each charge that the defect held. A relaxation stops, often at its first step in the second functional, once it is predicted to gain under 4 meV more in the first or 8 meV in the second, and that gain is counted. One that runs out of steps may have up to 50 meV left. The size correction (after Kumagai and Oba) uses a static permittivity of 17 to 51 by axis.", "Where Fe has a partly filled d or f shell, its levels are less sure, since its structures and spins are r²SCAN's, and a hybrid too can misplace such a shell.", "Only the nearest neighbours are listed, so longer bonds may be left out.", "In such a compound of Bi, HSE06's gap may be too wide as well as too narrow, and the levels' depths err with it.", "The remaining notes are on the crystal's structure and ground state.", "Without spin–orbit coupling, a wide gap in r²SCAN+rVV10 of an oxide of Bi is typically within about 10% of the measured edge of absorption."], "caution": "Some of these results are doubtful; see the notes after them.", "values": {"host_band_gap_eV": 3.14, "stable_charges": [2, -1, -2], "transition_levels": [{"charges": "+2/-1", "above_valence_band_eV": 0.84, "below_conduction_band_eV": 2.3}, {"charges": "-1/-2", "above_valence_band_eV": 2.02, "below_conduction_band_eV": 1.12}]}, "structure": {"cell": {"a": 11.542, "b": 16.442, "c": 5.497}, "sites": [["Bi", "4c", 0.1208, 0.25, 0], ["Bi", "4c", 0.3763, 0.25, 0.4822], ["Bi", "8d", 0.1088, 0.085, 0.4682], ["Te", "8d", 0.3685, 0.0797, 0.9602], ["O", "4a", 0, 0, 0.2671], ["O", "4c", 0.2095, 0.25, 0.3492], ["O", "8d", 0.0186, 0.1606, 0.1884], ["O", "8d", 0.2349, 0.0454, 0.1216], ["O", "8d", 0.2965, 0.1593, 0.7682], ["O", "8d", 0.4336, 0.1449, 0.2061]], "relaxed_in": "r²SCAN+rVV10", "starting_structure": "a measured one from the Crystallography Open Database"}, "ground_state": {"method": "r²SCAN+rVV10", "program": "our DFT code", "energy_above_hull_meV_per_atom": 0, "magnetic_order": "none"}, "notes_on_the_results": {"notes": ["VASP then ran HSE06 on five of the defect's structures and on the perfect cell, with the atoms held. Those are the states that were stable in r²SCAN or might become so, and the hybrid hasn't tested any other charge. The valence-band top is the perfect cell's highest level, moved by r²SCAN's step from its k-point to the true top, and the gap of 3.1 eV is HSE06's by our DFT code. These values leave out spin–orbit coupling, which narrows the ground state's gap by 0.07 eV.", "As the Fermi level rises through the gap, the defect's charge goes from +2 to −1, then −2. (+2/−1) lies 0.84 eV above the valence-band top and 2.30 eV below the conduction-band bottom. It takes more than one electron at once (negative U), and there the charge +1 lies 0.72 eV higher and 0 lies 0.13 eV higher. (−1/−2) lies 2.02 eV above the valence-band top and 1.12 eV below the conduction-band bottom.", "Counting from the valence-band top, the study from r²SCAN+rVV10's energies, in the same gap, has (+2/0) at 1.29 eV; (0/−1) at 1.44 eV; (−1/−2) at 2.08 eV.", "At a charge of −2, with four unpaired electrons and 91% of the atoms' spin on one Fe, it has 3 O at 1.86 Å, where Te had 3 O at 1.87 Å, and lies 0.7 Å off the site. At a charge of −1, with five unpaired electrons and 85% of the atoms' spin on one Fe, it has 3 O at 1.80 to 1.83 Å, where Te had 3 O at 1.87 Å, and lies 0.5 Å off the site. At a charge of +2, with two unpaired electrons and 79% of the atoms' spin on one Fe, it has 4 O at 1.64 to 1.71 Å, where Te had 3 O at 1.87 Å, and lies 1.1 Å off the site, and one O atom has moved 1.2 Å towards the defect's site.", "At a charge of −2, HSE06 leaves a force of 0.7 eV/Å, net of any in the perfect cell, on an atom, so that state might gain up to some tenths of an eV by relaxing."]}, "run_times": {"this_property": ["Our DFT code, r²SCAN single point (32 atoms, 24 k-points): 40 s on 4 vCPUs (Intel Xeon 6975P-C).", "Our DFT code, r²SCAN single point (32 atoms, 96 k-points): 19 s on 16 vCPUs (AMD EPYC).", "Our DFT code, r²SCAN single point with band energies, 3 runs (32 atoms): from 35 s (48 k-points, bands at 4 k-points) to 1.9 min (24 k-points, bands at 28 k-points) on 4 vCPUs, summing to 3.4 min.", "Our DFT code, HSE06 single point with band energies (32 atoms, 24 k-points, bands at 1 k-point): 2.4 min on 32 vCPUs (AMD EPYC).", "Our DFT code, r²SCAN DFPT Γ-point phonons, permittivity and Born charges with their ground state (32 atoms, 45 k-points, further k-points of its own for the field's response): 11 s on one H100 GPU.", "Our DFT code, r²SCAN DFPT Γ-point phonons with their ground state (32 atoms, 120 k-points): 6.2 min on 16 vCPUs (AMD EPYC).", "pydefect, finite-size charge corrections, 43 runs: 2 to 4 s each on 4 vCPUs, summing to 2.0 min.", "Its runs, timed or not, include those on the perfect crystal, and the semilocal search for the defect's structures."]}}